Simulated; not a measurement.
{"material": "Pbam PbZrO₃(001), distorted by relaxation, on P6₃mc MoN(10-10)", "what": "A dielectric film's permittivity, and the inverse capacitance of its ideal interface, calculated in r²SCAN+rVV10", "check_against_measurements": "The interface capacitance from this method failed its check against measurements, so it is only an ideal, abrupt interface's and shouldn't be taken for a real device's. On six measured capacitors it did worse than guessing, being about 60 m²/F too low for two of amorphous Al₂O₃, for which sapphire stood in, and from 7 too low to 9 too high for the others. The permittivities were far better than guessing, but also missed the bars that were set beforehand: the static one through a few crystals with soft modes, and the electronic one narrowly.", "cell": {"method": "Both lattices are from r²SCAN+rVV10 in VASP, and the electrode is strained to fit the film. This is the pair's smallest fit, whose faces needn't be those that would grow. The learned potential PET-MAD, with D3's dispersion, relaxed 48 placings and chose the endings and how the two lie. r²SCAN+rVV10 in our DFT code then relaxed the stack to 0.01 eV/Å, within any symmetry that it nearly had, and with the electrode's last 3 Å held where that potential left it. The DFT runs have no spin. It wasn't searched for unstable modes, and nothing tests whether the two would react.", "film": {"bulk_lattice_lengths_A": [5.88, 11.804, 8.193], "atoms": 120, "thickness_between_outer_atoms_A": 23.4, "plane_at_the_interface_before_relaxing": "6 O and 4 Zr"}, "electrode": {"bulk_lattice_lengths_A": [5.733, 5.733, 5.637], "atoms": 64, "thickness_between_outer_atoms_A": 8.5, "plane_at_the_interface_before_relaxing": "4 N", "strain_in_the_plane": "+4.3% and +2.9%"}, "shortest_distance_across": "2.21 Å, from the electrode's N to the film's Zr"}, "warnings": ["Some of these results are doubtful; see the notes after them."], "definitions": "The permittivity is along the film's normal. For a film of thickness t, 1/C per area is t/(ε ε₀) plus this one interface's inverse capacitance, and a capacitor's other interface adds its own. t counts from where the film would begin if all its atoms had the density of its middle, and each Å by which that plane is moved into the film adds 11.29/ε m²/F. A negative value only means that the film acts thinner than t. The added oxide thickness is the same quantity in Å of SiO₂. The electrode's imperfect screening is included. A small part of that, the Fermi level's rise within its bands, was worked out from its levels outside the program. Here t counts from 0.54 Å above the electrode's highest atom. Our DFT code's own output counts t from the input's dielectric_boundary, midway between the two sides, and lacks that small part, so it prints another value.", "with_relaxed_ions": {"method": "r²SCAN+rVV10, on 5×2 k-points with 0.15 eV of Gaussian smearing. A charged sheet over the film draws in 3×10¹² electrons per cm², and the values come from a straight line through the potential's change in the film. The ions relax in its field, at 0 K, with the film free along its normal and in shear but clamped in its plane. Constant forces cancel those that the first relaxation left.", "program": "Our DFT code (PAW, 500 eV)", "known_error": "The permittivity was a median of 4% from measurements at room temperature, on 39 crystals, but four of the five measured above 30 came out 18 to 110% too high. The inverse capacitance failed its check, and in trials on about 40 stacks a thicker film, a tighter relaxation or an electrode's finer k-mesh moved it by up to 0.8 m²/F, but for one that then fell into another structure.", "warnings": ["Some of these results are doubtful; see the notes after them."], "why_null": "The film is too thin or uneven for one permittivity, which varies by 130% in its middle.", "errors_from_the_lines_bend_and_any_leak_alone": {"permittivity": 200.0, "inverse_capacitance_m2_per_F": 1.0}, "static_permittivity": null, "inverse_interface_capacitance_m2_per_F": 1.3, "added_oxide_thickness_A": 0.5, "notes_on_the_results": {"warnings": ["The gate stack's results may be inaccurate because the permittivity varies by 130.4% near the middle of the film. Use a thicker film of one material.", "So high a permittivity rests on a soft mode, and is very sensitive to the lattice and the temperature."]}}, "with_frozen_ions": {"method": "r²SCAN+rVV10, on 5×2 k-points with 0.15 eV of Gaussian smearing. A charged sheet over the film draws in 3×10¹² electrons per cm², and the values come from a straight line through the potential's change in the film. The ions are frozen.", "program": "Our DFT code (PAW, 500 eV)", "known_error": "The permittivity was 5% too high on average, against 36 measured crystals. This inverse capacitance wasn't compared with measurements. A k-mesh twice as fine moved it by up to 0.3 m²/F on ten electrodes. VASP repeated it within 0.5 on five of the six stacks that had a value in both codes.", "errors_from_the_lines_bend_and_any_leak_alone": {"permittivity": 0.05, "inverse_capacitance_m2_per_F": 0.2}, "electronic_permittivity": 5.75, "inverse_interface_capacitance_m2_per_F": 0.0, "added_oxide_thickness_A": 0.0}, "bulk_crystal": {"method": "The dielectric response of the film's bulk crystal in r²SCAN+rVV10, along the film's normal, at 0 K and in a fixed cell", "program": "our DFT code", "known_error": "Against measurements, the electronic value was 5% too high on average (41 crystals). The static one was a median of 5% off (43), but up to 60% too high where a mode is soft, and over three times too high in rutile.", "warnings": ["Some of these results are doubtful; see the notes after them."], "pressure_at_this_lattice_GPa": -0.1, "static_permittivity": 89.1, "electronic_permittivity": 5.72, "notes_on_the_results": {"warnings": ["The static dielectric tensor may be off by 0.3% because a polar mode is soft. Rerun with .accuracy('high') and without any SCF tolerance, then compare the two tensors."]}}, "structure": {"about": "As relaxed above. The first 120 atoms are the film's.", "cell_in_the_plane_A": [[5.88, 0.0], [0.0, 11.804]], "symbols": "Pb Pb Pb Pb O O O O O O O O Zr Zr Zr Zr O O O O Pb Pb Pb Pb O O O O O O O O Zr Zr Zr Zr O O O O Pb Pb Pb Pb O O O O O O O O Zr Zr Zr Zr O O O O Pb Pb Pb Pb O O O O O O O O Zr Zr Zr Zr O O O O Pb Pb Pb Pb O O O O O O O O Zr Zr Zr Zr O O O O Pb Pb Pb Pb O O O O O O O O Zr Zr Zr Zr O O O O N N Mo Mo Mo Mo N N N N Mo Mo Mo Mo N N N N Mo Mo Mo Mo N N N N Mo Mo Mo Mo N N N N Mo Mo Mo Mo N N N N Mo Mo Mo Mo N N N N Mo Mo Mo Mo N N N N Mo Mo Mo Mo N N", "positions_A": "1.19 1.29 38.89; 4.74 10.44 38.89; 4.13 4.55 38.90; 1.79 7.21 38.89; 1.07 10.80 38.79; 4.86 0.93 38.80; 4.01 6.84 38.80; 1.92 4.91 38.81; 0.37 2.66 37.11; 5.55 9.09 37.09; 2.61 8.56 37.09; 3.31 3.18 37.11; 1.48 4.39 36.85; 4.45 7.35 36.84; 1.51 10.29 36.84; 4.42 1.46 36.85; 5.91 5.88 36.83; 2.97 11.77 36.83; 5.90 11.77 36.33; 2.96 5.87 36.33; 1.18 1.42 34.74; 4.74 10.34 34.77; 4.12 4.41 34.74; 1.80 7.31 34.77; 1.34 9.93 34.77; 4.58 1.81 34.79; 4.28 7.72 34.77; 1.64 4.03 34.79; 0.01 -0.04 33.10; 2.94 5.89 33.11; 0.00 5.85 32.87; 2.94 -0.01 32.87; 4.48 7.34 32.73; 1.43 4.40 32.74; 4.37 1.44 32.73; 1.54 10.30 32.72; 5.72 8.96 32.44; 0.23 2.76 32.51; 3.17 3.09 32.52; 2.79 8.70 32.44; 1.24 1.48 30.69; 4.68 10.23 30.67; 4.19 4.38 30.68; 1.75 7.39 30.64; 1.18 10.69 30.67; 4.73 1.14 30.67; 4.13 6.97 30.68; 1.80 4.69 30.68; 0.25 2.74 28.86; 5.74 8.92 28.91; 2.82 8.75 28.90; 3.22 3.14 28.78; 1.43 4.40 28.63; 4.48 7.33 28.63; 1.54 10.32 28.62; 4.38 1.44 28.63; -0.05 5.81 28.52; 2.90 0.04 28.45; -0.04 -0.06 28.22; 2.86 5.96 28.30; 1.18 1.43 26.53; 4.73 10.33 26.57; 4.12 4.28 26.59; 1.80 7.30 26.60; 1.30 9.93 26.59; 4.59 1.87 26.58; 4.28 7.64 26.57; 1.62 4.12 26.56; -0.08 -0.08 24.89; 2.77 6.05 24.77; -0.12 5.74 24.43; 2.85 0.09 24.76; 4.46 7.35 24.52; 1.45 4.36 24.50; 4.36 1.45 24.50; 1.58 10.31 24.53; 5.81 8.88 24.24; 0.26 2.72 24.30; 3.26 3.20 24.41; 2.92 8.83 24.31; 1.19 1.41 22.34; 4.72 10.22 22.53; 4.32 4.49 22.52; 1.68 7.21 22.58; 1.29 10.62 22.49; 4.59 1.19 22.47; 4.07 7.06 22.45; 1.88 4.68 22.45; 0.03 2.97 20.75; 5.71 8.99 20.73; 2.84 8.73 20.25; 2.95 2.89 20.22; 1.43 4.42 20.38; 4.50 7.33 20.38; 1.46 10.29 20.39; 4.45 1.44 20.37; 0.14 5.99 20.62; 3.07 11.68 20.14; 0.23 0.18 20.42; 3.04 5.82 20.03; 1.55 1.40 18.46; 4.30 10.27 18.43; 4.25 4.39 18.40; 1.67 7.31 18.43; 1.05 10.27 18.34; 4.89 1.50 18.32; 4.87 7.40 18.33; 1.06 4.38 18.33; 0.01 11.75 15.53; 2.98 5.85 16.94; 5.88 5.85 15.52; 2.97 11.75 16.96; 4.37 7.35 16.34; 1.55 4.39 16.34; 4.33 1.45 16.34; 1.57 10.30 16.35; 0.03 8.80 15.52; 0.03 2.90 15.52; 2.95 2.92 16.93; 2.95 8.81 16.95; 0.08 2.89 6.01; 5.82 5.85 6.00; 1.34 7.23 6.72; 1.36 4.45 6.73; 4.56 4.27 6.72; 4.54 7.40 6.74; 2.91 2.90 7.14; 2.99 5.85 7.15; 0.06 7.33 8.26; 5.85 4.39 8.26; 4.37 8.75 8.94; 4.41 5.94 9.00; 1.54 5.80 8.94; 1.50 8.88 9.00; 2.88 7.33 9.78; 3.03 4.38 9.78; 0.08 5.84 10.64; 5.82 8.79 10.64; 1.47 4.26 11.48; 1.47 7.39 11.48; 4.44 7.21 11.48; 4.44 4.44 11.48; 2.92 5.83 12.19; 2.99 8.78 12.19; 0.08 4.37 13.11; 5.82 7.32 13.11; 4.40 5.73 13.73; 4.40 8.92 13.72; 1.51 8.68 13.74; 1.51 5.97 13.73; 2.83 4.35 14.53; 3.08 7.31 14.53; 0.08 8.79 6.01; 5.82 11.75 6.00; 1.34 1.33 6.72; 1.36 10.36 6.73; 4.56 10.18 6.72; 4.54 1.50 6.74; 2.91 8.80 7.14; 2.99 11.75 7.15; 0.06 1.43 8.26; 5.85 10.29 8.26; 4.37 2.85 8.94; 4.41 0.03 9.00; 1.54 11.70 8.94; 1.50 2.98 9.00; 2.88 1.43 9.78; 3.03 10.28 9.78; 0.08 11.74 10.64; 5.82 2.89 10.64; 1.47 10.16 11.49; 1.47 1.49 11.48; 4.44 1.31 11.49; 4.44 10.34 11.48; 2.92 11.73 12.20; 2.99 2.88 12.19; 0.08 10.27 13.11; 5.82 1.42 13.11; 4.40 11.63 13.74; 4.40 3.02 13.72; 1.51 2.78 13.73; 1.51 0.06 13.73; 2.83 10.25 14.54; 3.07 1.40 14.53"}, "notes_on_the_results": {"warnings": ["In the film's middle, bonds have changed by 0.08 Å rms and the spacing by +0.2%. So it is no longer quite the named crystal.", "At the interface, 1 O of the film's atoms lost at least half of their bonds within it."]}, "run_times": ["structure search with the learned potential PET-MAD and D3 (184 atoms): 431 s on 16 vCPUs (AMD EPYC).", "r²SCAN+rVV10 relaxation of the stack in our DFT code (184 atoms): 1,065 s on 32 vCPUs (AMD EPYC).", "r²SCAN+rVV10 gating of the stack with frozen ions in our DFT code (184 atoms): 608 s on 32 vCPUs (AMD EPYC).", "r²SCAN+rVV10 gating of the stack with relaxed ions in our DFT code (184 atoms): 2,908 s on 60 vCPUs (Intel Xeon).", "r²SCAN+rVV10 dielectric response of the bulk crystal in our DFT code (40 atoms): 310 s on 32 vCPUs (AMD EPYC)."]}